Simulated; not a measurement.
{"formula": "RhIrBr6", "space_group": "C2", "property": "refractive index and optical absorption", "method": {"name": "r²SCAN+rVV10 by independent particles, moved to HSE06's gap, without excitons, local fields, phonons or spin–orbit coupling", "program": "dft", "known_error": "In our tests on 54 crystals with direct gaps over 1.2 eV, it missed the refractive index measured below the gap by 3% on average, while Abbe numbers were about a quarter too high, and absorption near the edge was often only half the measured."}, "notes": ["Local fields would lower the index and the absorption most for light polarised perpendicular to its layers. In our tests on four layered semiconductors, that index less the one within the layers was 0.2 to 0.6 too high, so a large birefringence may be half the real one, and a small one many times too small or of the wrong sign. If p, d or f levels of Ir form a band edge, spin–orbit coupling mixes them, which can brighten a weak or forbidden transition, though not one that parity forbids.", "The onsets share the error of HSE06's gap. In our tests on 13 compounds of Ru, Rh or Os without moments, to which it gave under 2.3 eV, HSE06's gap was always wider than the measured one, by 0.35 eV on average.", "Coordinates of k are in the reciprocal axes of the conventional cell.", "The remaining notes are on the crystal's structure and ground state.", "In our tests on compounds of Rh, Ir, Pd, Pt or Au with oxygen or a halogen, the gap in r²SCAN+rVV10 was typically 30 to 50% narrower than HSE06's, which may itself be too wide."], "caution": "Some of these results are doubtful; see the notes after them.", "structure": {"cell": {"a": 6.321, "b": 10.953, "c": 6.327, "beta": 108.29}, "sites": [["Rh", "2a", 0, 0, 0], ["Ir", "2a", 0, 0.3332, 0], ["Br", "4c", 0.2235, 0.1667, 0.2342], ["Br", "4c", 0.2471, 0.492, 0.2321], ["Br", "4c", 0.2473, 0.8412, 0.2321]], "relaxed_in": "r²SCAN+rVV10", "starting_structure": "a calculated one from the Open Quantum Materials Database"}, "values": {"refractive_index_at_long_wavelengths": 2.45, "electronic_permittivity": 6.0, "refractive_index_at_589_nm": 2.71, "refractive_index_at_589_nm_by_polarisation": {"nearly perpendicular to the ab plane": 2.53, "along b": 2.79, "at 3° from a": 2.8}, "birefringence_at_long_wavelengths": 0.194, "birefringence_at_589_nm": 0.274, "abbe_number": null, "onset_of_direct_absorption_at_1_per_μm_eV": 2.46, "onset_above_band_gap_eV": 0.14, "onset_of_direct_absorption_at_10_per_μm_eV": 2.66, "direct_absorption_at_589_nm_per_μm": 0, "efficiency_of_an_ideal_solar_cell_0.5_μm_thick_by_direct_absorption_percent": 12.4}, "ground_state": {"method": "r²SCAN+rVV10", "program": "dft", "energy_above_hull_meV_per_atom": 0, "magnetic_order": "none"}, "notes_on_the_results": {"notes": ["Every transition is moved up by 0.99 eV, which makes the least direct gap 2.45 eV, as in HSE06. The band gap in HSE06 is 2.32 eV, and without phonons nothing is absorbed between the two.", "The transition across r²SCAN+rVV10's least direct gap, at the zone-boundary point k = (0.5, 0.5, 0), is weak: its Kane energy 2|p|²/m is 0.13 eV, as a mean over polarisations. The first transition at that point whose mean Kane energy is 1 eV or more lies 2.21 eV higher.", "The polarisations' onsets lie close together: their spread, from where one reaches 1 per μm to where all do, is 0.04 eV.", "Up to 9 eV, the mean ε₂, smoothed by 0.1 eV, has peaks of 3.5 at 2.8 eV, 4.8 at 3.4 eV, 7.6 at 4.8 eV and 3.3 at 6.9 eV.", "The mean index rises by 0.4241 from 656 to 486 nm, for an Abbe number of 4.0, which doesn't count, since the crystal absorbs at or near those wavelengths.", "Sunlight (AM1.5G) offers 8.7 mA/cm² above the band gap of 2.32 eV, of which a film 500 nm thick on a mirror, with no reflection at its front, absorbs 6.7 by direct transitions. With only the radiative loss of a perfect absorber with that gap, a film's efficiency would be 12.4%.", "Spin–orbit coupling, which is left out, narrows the least direct gap by 0.11 eV, and may move the onsets by as much."]}, "run_times": {"this_property": ["HSE06 single point with band energies (8 atoms, 80 k-points, bands at 6 k-points): 12 s on 16 vCPUs (AMD EPYC).", "r²SCAN+rVV10 single point with independent-particle optics (8 atoms, 100 k-points, 87 bands, k·p interpolation between the k-points): 44 s on 4 vCPUs (Intel Xeon).", "r²SCAN+rVV10 single point with independent-particle optics (8 atoms, 100 k-points, 1 k-point for the optics, 23 empty bands): 28 s on 4 vCPUs (Intel Xeon).", "Together these used 8.0 vCPU-minutes."]}}